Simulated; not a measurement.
{"formula": "Mg3(PO4)2", "space_group": "P2_1/c", "property": "large polarons", "method": {"name": "r²SCAN, by Fröhlich's model and Feynman's solution of it, from the band masses, the Born charges and the vibrations at Γ", "program": "dft", "known_error": "In our tests on six simple semiconductors and halides, the electrons' coupling lay within 20% of the value that follows from measurements in five (listed by Devreese, arXiv:cond-mat/0004497) and was half of it in CuCl (whose measured phonon we took from memory), and holes, edges of d or f bands and compounds of Pb, Bi or Po weren't tested."}, "notes": ["Masses are in electron masses, at the polar phonons' energy from each band edge, and α is the Fröhlich coupling. The model leaves out short-range forces, which can trap a carrier whatever its α.", "Here k is in the reciprocal vectors of the cell that is given.", "The remaining notes are on the crystal's structure and ground state.", "The gap in r²SCAN is typically 20 to 30% too narrow, by our tests."], "structure": {"cell": {"a": 5.085, "b": 8.208, "c": 8.847, "beta": 120.93}, "sites": [["Mg", "2a", 0, 0, 0], ["Mg", "4e", 0.0119, 0.1435, 0.6077], ["P", "4e", 0.3364, 0.6952, 0.3011], ["O", "4e", 0.1825, 0.6354, 0.7395], ["O", "4e", 0.1922, 0.5753, 0.145], ["O", "4e", 0.26, 0.6449, 0.4417], ["O", "4e", 0.3172, 0.1988, 0.1233]], "relaxed_in": "r²SCAN", "starting_structure": "a measured one from the Crystallography Open Database"}, "values": {"electron_frohlich_coupling": 2.18, "electron_polaron_binding_meV": 180, "electron_polaron_mass_m_e": 0.78, "hole_frohlich_coupling": 10.2, "hole_polaron_binding_meV": null, "hole_polaron_mass_m_e": null, "mean_longitudinal_polar_phonon_meV": 80}, "ground_state": {"method": "r²SCAN", "program": "dft", "energy_above_hull_meV_per_atom": 0, "magnetic_order": "none"}, "notes_on_the_results": {"notes": ["ε∞ is 2.39 and ε₀ is 5.24, and 1/ε∞ − 1/ε₀, as a mean over directions, is 0.227. The longitudinal polar modes that screen most lie between 45 and 145 meV. One mean stands for them only roughly.", "Electrons, at Γ: the conductivity mass is 0.51, and α uses ⟨√m⟩² = 0.51. Summed over the polar modes, α is 2.18, and with a mean phonon of 80 meV the length √(ħ/2mω) is 9.7 Å. The polaron is bound by 180 meV, and its mass is 0.78.", "Holes, at a point near k = (0, 0, 0.33): the conductivity mass is 4.9, and α uses ⟨√m⟩² = 11, over 2 bands. Summed over the polar modes, α is 10.23, and with a mean phonon of 79 meV the length √(ħ/2mω) is 2.1 Å. The polaron is bound by 1110 meV, and its mass is 2100. With the band's anisotropy, the coupling is taken to add to the polaron's mass as α = 13.11 would in a round band. The bands' mixing, which is left out, would make the polaron heavier. By direction and band, the masses run from about 2.2 to 250 or more, so one mass stands for them only roughly. The polaron's binding and mass count as no value, since so strongly coupled a carrier may well trap itself and hop, which a large polaron's model doesn't describe. At Γ the valence bands are within 0.04 eV of this edge, which a parabola with that conductivity mass wouldn't be, so the holes' values are rough."]}, "run_times": {"this_property": ["r²SCAN DFPT Γ-point phonons, permittivity and Born charges with their ground state (26 atoms, 36 k-points, 36-point k-mesh for the density and further k-points of its own for the field's response): 52 s on 16 vCPUs (AMD EPYC).", "r²SCAN single point with band energies, 2 runs (26 atoms, 36 k-points): 12 s (bands at 105 k-points) and 24 s (bands at 196 k-points) on 16 vCPUs (AMD EPYC).", "Together these used 23 vCPU-minutes."]}}